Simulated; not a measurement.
{"formula": "SrPd8P2", "space_group": "C2/m", "property": "relaxed structure and formation energy", "method": {"name": "r²SCAN", "program": "dft", "known_error": "On alloys and other crystals with few anions or none in our tests, it missed measured formation enthalpies by 0.05 eV per atom and volumes by 1.5% on average. Its competing phases and elements may have used any of our builds. Put on one zero, their energies agreed within 0.13 meV per atom in nine of ten, but about one magnetic run in fifty ended in another state."}, "notes": ["A learned potential took the relaxation's first steps, and DFT finished it. No distortion of lower symmetry was looked for, except any that an order of spins or orbitals brings, so the crystal may be unstable against one.", "The hull is built from a list of measured and predicted phases of these elements, in the same method. Most of those were relaxed by a learned potential and then loosely by DFT, which in a few left the potential's cell as it was.", "In our tests the cohesive energies of 22 transition metals missed by 0.4 eV per atom on average, and a compound carries its elements' errors in proportion.", "The states at the Fermi level are averaged over about 0.1 eV.", "A label such as Pd1 counts that element's sites, in the structure's order.", "The formation energy is relative to fcc Sr (ferromagnetic in r²SCAN, unlike the real metal; the moments lower that metal by about 8 meV per Sr atom), fcc Pd (ferromagnetic in r²SCAN, unlike the real metal; the moments lower that metal by about 10 meV per Pd atom) and black P (measured enthalpies usually start from red P or else from white P, which lies higher).", "Our list of phases has no other structure of this formula, so none was compared."], "structure": {"cell": {"a": 11.812, "b": 4.079, "c": 9.373, "beta": 127.58}, "sites": [["Sr", "2a", 0, 0, 0], ["Pd", "4i", 0.0309, 0, 0.3771], ["Pd", "4i", 0.2532, 0, 0.9032], ["Pd", "4i", 0.3232, 0, 0.6514], ["Pd", "4i", 0.3391, 0, 0.3592], ["P", "4i", 0.4336, 0, 0.21]], "relaxed_in": "r²SCAN", "before_relaxation": {"source": "a guess, made by putting other elements into another crystal's structure, and relaxing or resizing it with learned potentials", "space_group": "C2/m", "cell": {"a": 11.894, "b": 4.092, "c": 9.299, "beta": 127.62}, "sites": [["Sr", "2a", 0, 0, 0], ["Pd", "4i", 0.0291, 0, 0.3743], ["Pd", "4i", 0.256, 0, 0.9049], ["Pd", "4i", 0.3206, 0, 0.6483], ["Pd", "4i", 0.3405, 0, 0.3584], ["P", "4i", 0.4378, 0, 0.2116]]}}, "values": {"formation_energy_eV_per_atom": -0.607, "energy_above_hull_meV_per_atom": 2, "cohesive_energy_eV_per_atom": 4.37, "band_gap_eV": 0.0, "states_at_fermi_level_per_eV_per_atom": 0.37, "unenhanced_sommerfeld_coefficient_mJ_per_K2_per_mol_of_atoms": 0.87, "density_g_per_cm3": 9.29, "volume_Å3_per_atom": 16.27, "magnetic_order": "none", "dimensions_of_bonding": 3, "is_polar": false, "nearest_neighbours_Å": {"Pd–P": 2.26, "Sr–Pd": 3.2}, "neighbours": {"Sr": "14 Pd at 3.20 to 3.62 Å and 4 P at 3.25 Å", "Pd1": "2 P at 2.40 Å (117° apart), 9 Pd at 2.72 to 2.98 Å and 1 Sr at 3.32 Å", "Pd2": "3 P (1 at 2.31 and 2 at 2.70 Å), 6 Pd at 2.72 to 2.94 Å and 3 Sr (2 at 3.20 and 1 at 3.62 Å)", "Pd3": "1 P at 2.32 Å, 9 Pd at 2.76 to 3.04 Å and 2 Sr at 3.30 Å", "Pd4": "1 P at 2.26 Å, 10 Pd at 2.76 to 3.03 Å and 1 Sr at 3.31 Å", "P": "7 Pd (5 at 2.26 to 2.40 and 2 at 2.70 Å) and 2 Sr at 3.25 Å"}, "lowest_mixture_of_other_formulas": [{"formula": "SrPd6P2", "space_group": "Pa-3", "share_of_atoms": 0.584, "formation_energy_eV_per_atom": -0.739, "structure_is_by_analogy": true}, {"formula": "Pd6P", "space_group": "P2_1/c", "share_of_atoms": 0.273, "formation_energy_eV_per_atom": -0.331, "structure_is_from": "the Materials Project"}, {"formula": "Sr2Pd8P", "space_group": "Amm2", "share_of_atoms": 0.143, "formation_energy_eV_per_atom": -0.615, "structure_is_by_analogy": true}], "energy_above_that_mixture_meV_per_atom": 2}, "notes_on_the_results": {"notes": ["Through its 4 P, Sr shares edges with 2 Sr and 4 Pd, and corners with 20 Pd. Through its 2 P, Pd1 shares edges with 1 Sr and 1 Pd, and corners with 2 Sr and 10 Pd (Pd–P–Pd 72 to 148°). Through its 3 P, Pd2 shares edges with 1 Sr and 3 Pd, and corners with 4 Sr and 12 Pd (Pd–P–Pd 69 to 148°). Through their 1 P, Pd3 and Pd4 each share corners with 2 Sr and 6 Pd (Pd–P–Pd 69 to 131°).", "The relaxed crystal is itself among the listed phases, one built by analogy with a form of GdPd₈P₂.", "No lower state came from starting with parallel spins."]}, "run_times": {"relaxation_and_ground_state": ["The learned potential PET-MAD, first guess at the structure, which DFT may not use (11 atoms): 12 s on 4 vCPUs (AMD EPYC).", "r²SCAN single point, 2 runs (11 atoms): 17 s (48 k-points, spin-polarised) and 17 s (180 k-points, light settings) on 4 vCPUs (AMD EPYC).", "r²SCAN single point, 3 runs (11 atoms): from 10 s (180 k-points, spin-polarised, light settings) to 16 s (540 k-points) on 16 vCPUs (AMD EPYC), summing to 37 s.", "r²SCAN relaxation (11 atoms, 225 k-points, 6 steps): 13 s on 16 vCPUs (AMD EPYC).", "r²SCAN single point with band energies (11 atoms, 288 k-points, bands at 347 k-points): 21 s on 16 vCPUs (AMD EPYC).", "Together these used 22 vCPU-minutes."]}}